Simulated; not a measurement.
{"formula": "BaPdIrO6", "space_group": "P312", "property": "magnetocrystalline anisotropy and orbital moments", "method": {"name": "r²SCAN with spin–orbit coupling, in the projected form, by second variation", "program": "dft", "known_error": "Our tests hardly cover such a crystal, and so don't give its error. r²SCAN has no unique form for spins that can tilt. On 60 random magnets with small cells, in the DFT code but with older PAW data and coarser k-meshes, the spin–orbit part in its multicollinear form, which we trust less, differed from the projected form's by a median of 21%, and had the other sign for 6. In the projected form, second variation came within 10% of self-consistent runs for 56 of the 58 of those that had both."}, "notes": ["With so heavy an element, second variation can be a third off a self-consistent result.", "With 4d and 5d ions we have set three insulators against measurements, whose sizes are uncertain by a factor of two or three. For SrRu₂O₆ and NaOsO₃ r²SCAN gave the measured easy axis, but a smaller size, by up to about five times, or fifteen with canting left out. For (NH₄)₂ReF₆, with rubidium standing in for its ammonium, it gave about twice the size that a powder's susceptibility suggests, and the other sign.", "The anisotropy is for 0 K, and includes the dipolar energy. We haven't tested the orbital moments against measurements.", "The remaining notes are on the crystal's structure and ground state.", "The magnetic orders were compared without spin–orbit coupling, which is strong on Ir, and can change which is lowest.", "r²SCAN can choose the wrong magnetic order, or give one to a crystal that really has none."], "caution": "Some of these results are doubtful; see the notes after them.", "values": {"anisotropy_constant_MJ_per_m3": 30.2, "anisotropy_energy_meV_per_magnetic_atom": 26, "easy_axis": "c", "direction_is_clear_of_the_known_error": null, "orbital_moments_μB": {"spins along c": {"Pd": 0.008, "Ir": -0.035, "O": 0.017}, "spins along [1 −1 0]": {"Pd": 0.007, "Ir": -0.003, "O": 0.012}}}, "structure": {"cell": {"a": 5.228, "c": 5.766}, "sites": [["Ba", "1a", 0, 0, 0], ["Pd", "1d", "1/3", "2/3", 0.5], ["Ir", "1f", "2/3", "1/3", 0.5], ["O", "6l", 0.3784, 0.0094, 0.6859]], "relaxed_in": "r²SCAN", "starting_structure": "a calculated one from the Alexandria database"}, "ground_state": {"method": "r²SCAN", "program": "dft", "energy_above_hull_meV_per_atom": 11, "magnetic_order": "antiferromagnetic"}, "notes_on_the_results": {"notes": ["Its anisotropy is larger than any that has been measured without f electrons, so it is probably much too high.", "In the calculated order, spins are parallel out to 5.23 Å, and opposed in all of the Ir–Ir pairs at 5.77 Å and in all at 7.78 Å. The real crystal's pattern can be another.", "These values may be far off, even in sign, since it is an insulator whose Ir has a d orbital of the minority spin that is 55% full.", "Spin–orbit coupling is added to the collinear state by second variation. In r²SCAN the spin moments within atomic spheres are Pd ±0.06, Ir ±1.06, O ±0.21 μB. Without spin–orbit coupling, and on a rough k-mesh, the gap is about 0.6 eV.", "The easy axis comes out as c. Spins at right angles to it, along [1 −1 0], cost 25.76 meV per magnetic atom more, so K = 30.24 MJ/m³, to within about 0.03 from the k-points and their smearing.", "In meV per magnetic atom, the energy along [1 −1 0] less that along c is made of +25.79 from spin–orbit coupling in second variation and −0.03 from the dipolar fields between the atoms (without a sample's shape). Half the change in each element's spin–orbit energy is Ba +0.01, Pd +1.45, Ir +24.97, O +0.43. That splits what two elements cause together equally between them, and would add up to the first part if second order were exact.", "Orbital moments are means over a site's atoms, projected on orthogonalised (Löwdin) atomic orbitals, in second variation, and positive where parallel to the atom's spin.", "The dipolar part is summed over the spin density of the run without spin–orbit coupling. It leaves out each atom's field on itself, taking an atom to be all the points that lie nearest to it.", "In its projected form, r²SCAN sees the spin density only along the direction that is being tested, so a tilt of the spins away from that direction has no exchange field.", "The finest k-mesh has 600 points, with a smearing of 0.05 eV. The directions are compared by their free energies at that smearing. The PAW data and the cutoff, of 627 eV, are the defaults of the DFT code.", "The remaining notes are on the crystal's structure and ground state.", "Without a U, the gap in r²SCAN of a compound with moments on an open d shell can be several times too narrow."]}, "run_times": {"this_property": ["r²SCAN single point (18 atoms, 75 k-points, spin-polarised): 20 s on 4 vCPUs (Intel Xeon).", "NumPy and SciPy, dipolar sum over the spin density: 8 s on 4 vCPUs (Intel Xeon).", "r²SCAN single point with force-theorem magnetic anisotropy, continued from the converged state (18 atoms, 75 k-points, 600-point k-mesh for the non-self-consistent bands, spin-polarised): 4.0 min on 4 vCPUs (Intel Xeon).", "Together these used 18 vCPU-minutes."]}}